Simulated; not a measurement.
{"material": "amorphous Sb₄₀As₂₁Si₉Se₃₀", "nominal_atomic_percent": {"As": 21.0, "Sb": 40.0, "Se": 30.0, "Si": 9.0}, "how_its_cells_were_made": "A learned potential (a NEP) cooled 6 melts of about 100 atoms (starting temperature 1200 K) at 0.7 K/ps, under 0.3 GPa, and another, PET-MAD, annealed them. VASP, in r²SCAN+rVV10 without spin, then relaxed each glass's atoms and volume at 0 K. The melts were cooled under a load, which was chosen to bring six trial glasses near their measured densities. So fast a quench leaves more disorder than a real glass has, and the composition may really crystallise or unmix.", "cells": 6, "density": {"method": "The volume that VASP's r²SCAN+rVV10 gave after the learned potential's quench.", "known_error": "It was about 4% under the measured density in 32 chalcogenide glasses and films.", "g_per_cm3": 5.06}, "thermal_conductivity": {"method": "Calculated by the harmonic theory of Allen and Feldman, in r²SCAN+rVV10 without spin, by our plane-wave PAW DFT code. That relaxed each cell's atoms again at its volume, to 0.003 eV/Å, and found its force constants by perturbation theory, at 300 eV and Γ. They were interpolated to 4×4×4 wavevectors, with the long-ranged forces of the Born charges. Those forces are left out in cells 3, 4, 5 and 6, and the levels there are smeared by 0.05 eV. A mode's diffusivity sums its couplings to the others by the heat flux, and we gave that sum's delta function a Gaussian's standard deviation of 0.39 to 0.42 meV, which is four spacings of the lower half of the modes. The modes have Bose–Einstein statistics, and the structure is frozen at every temperature. Anharmonicity, the long free paths of sound waves, any electrons' heat and a film's interfaces are left out.", "known_error": "It usually reads low, and it failed its check on changes. For about 35 chalcogenide glasses and films at room temperature, it gave a median of about 0.75 of the measured value, and 0.6 to 1.15 for eight in ten. Most bulk selenides read about 0.7, as did Ge₂Sb₂Te₅, the best-measured film, while one laboratory's films and two Te-rich glasses mostly read high. It followed the changes among bulk Ge–Ga–Se glasses, but among like tellurides it did worse than assuming none. Other temperatures are unchecked, and many such glasses soften or crystallise below 600 K.", "numerical_tests": "In tests on about ten chalcogenide cells, another k-point moved the value at 300 K by up to 4%, and the recommended 500 eV by about 1% at most. Leaving out the Born charges' forces lowered it by 2 to 6%. VASP's force constants, with our own sum, gave 7% more in one cell. Twice the atoms moved GeSe₂'s by −1 ± 3%.", "at_300_k_w_per_m_k": 0.145, "its_standard_error_over_the_cells": 0.003, "by_cell_at_300_k_w_per_m_k": {"1": 0.145, "2": 0.144, "3": 0.158, "4": 0.142, "5": 0.135, "6": 0.148}, "thermal_diffusivity_at_300_k_mm2_per_s": 0.11, "by_temperature_w_per_m_k": {"100 K": 0.134, "150 K": 0.141, "200 K": 0.143, "250 K": 0.145, "300 K": 0.145, "400 K": 0.146, "500 K": 0.146, "600 K": 0.147}, "notes_on_the_results": {"cautions": ["Cell 5: Its response to a field was very uneven, or off by over 10% by the program's estimate, so it was run again without the field."]}}, "minimum_thermal_conductivity": {"method": "Cahill and Pohl's formula, for comparison, with the speeds of sound from Voigt's averages of VASP's r²SCAN+rVV10 elastic constants. For those a learned potential proposed how the ions follow a strain.", "known_error": "It reads high. For about 35 chalcogenides, the value at 300 K was a median 1.3 times the measured one, and 1.1 to 2.1 for eight in ten. Such cells' Young's moduli average about 14% under the measured ones, so the speeds are probably a little low.", "longitudinal_and_transverse_speeds_km_per_s": [2.53, 1.41], "at_300_k_w_per_m_k": 0.31, "at_high_temperature_w_per_m_k": 0.31}, "thermodynamics": {"method": "Our harmonic sums over the same r²SCAN+rVV10 modes of our DFT code, at constant volume.", "known_error": "They weren't checked against measurements. They leave out anharmonicity, expansion, the glass transition and the configurational entropy.", "heat_capacity_j_per_g_k": {"100 K": 0.195, "150 K": 0.229, "200 K": 0.245, "250 K": 0.255, "300 K": 0.26, "400 K": 0.266, "500 K": 0.269, "600 K": 0.271}, "vibrational_entropy_at_300_k_j_per_k_and_mole_of_atoms": 41.6, "zero_point_energy_mev_per_atom": 26.7}, "vibrations": {"method": "Our sums over the same harmonic r²SCAN+rVV10 modes and Allen–Feldman diffusivities of our DFT code, with the cells pooled. A participation ratio is 1 where all atoms share a mode's energy equally.", "known_error": "They weren't checked against measurements. In four cells of various glasses, VASP's wavenumbers agreed within about 5 cm⁻¹ (root mean square). So small a cell describes the lowest band poorly, and overstates a localised mode's participation ratio.", "columns": ["per cent of the modes", "their mean diffusivity in mm²/s", "per cent of the conductivity at 300 K", "their mean participation ratio at Γ", "per cent of the infrared intensity at Γ, by the Born charges of cells 1 and 2"], "by_wavenumber_per_cm": {"0 to 50": [16.1, 0.314, 48.5, 0.45, 3.7], "50 to 100": [27.0, 0.15, 38.3, 0.42, 9.3], "100 to 150": [15.7, 0.045, 6.6, 0.21, 9.8], "150 to 200": [19.6, 0.027, 4.7, 0.14, 20.4], "200 to 250": [12.0, 0.014, 1.5, 0.09, 7.1], "250 to 300": [0.6, 0.001, 0.0, 0.03, 0.5], "300 to 350": [0.9, 0.001, 0.0, 0.03, 2.9], "350 to 400": [3.4, 0.006, 0.2, 0.03, 24.0], "400 to 450": [3.5, 0.007, 0.2, 0.03, 17.6], "450 to 500": [1.1, 0.003, 0.0, 0.03, 4.7]}}, "run_times": ["r²SCAN+rVV10 relaxation, perturbation theory with a field and Allen–Feldman sums in our DFT code, 3 runs (98 to 102 atoms): 948 to 1,046 s each on 16 vCPUs (AMD EPYC).", "r²SCAN+rVV10 relaxation, perturbation theory and Allen–Feldman sums in our DFT code, 4 runs (98 to 102 atoms): 783 to 1,264 s each on 16 vCPUs (AMD EPYC)."]}